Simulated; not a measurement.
{"series": "AlN with 8 X on cation sites, in a cell of 48 formula units, as a film at -2% strain", "what_changes": "the element X", "about": "These values are gathered from the members' own records, and the series may have further members that aren't given here. A pair of members is compared in the methods that have both. The methods disagree on it if two put it in opposite orders, each by more than any stated margin, and it's otherwise too close to tell if one is within that margin. Signs are counted likewise. A percentage is null where the mean size is within the margin. Agreement between methods doesn't show that they're right.", "quantities": [{"quantity": "the wurtzite phase's gap, in eV", "methods_and_checks": ["DFT, from structures that the learned potential PET-MAD proposed. Each semilocal functional has its own relaxations, and any other method is a single point on those of r²SCAN+rVV10. A film is a bulk cell, strained from its own composition's stress-free wurtzite phase. The gap counts a defect's level. The nearest checks against measurements follow. The HSE06 gap, against AlScN, AlBN, AlYN and ZnMgO films: 12% off on 13 values (mark 10%); the changes are 39% off; 7 of 8 go the right way. This missed our marks."], "members": [{"member": "Sc", "r²SCAN+rVV10": 4.48, "r²SCAN": 4.5, "PBEsol": 3.98, "LDA": 3.96, "HSE06": 5.42}, {"member": "B", "r²SCAN+rVV10": 5.23, "r²SCAN": 4.73, "PBEsol": 4.48, "LDA": 4.64, "HSE06": 5.98}, {"member": "Y", "r²SCAN+rVV10": 3.93, "r²SCAN": 3.96, "PBEsol": 3.3, "LDA": 3.49, "HSE06": 4.7}, {"member": "Gd", "r²SCAN+rVV10": 3.78, "r²SCAN": 3.8, "PBEsol": 3.14, "LDA": 3.33, "HSE06": 4.51}, {"member": "La", "r²SCAN+rVV10": 2.82, "r²SCAN": 2.84, "PBEsol": 2.25, "LDA": 2.35, "HSE06": 3.63}, {"member": "Lu", "r²SCAN+rVV10": 4.27, "r²SCAN": 4.29, "PBEsol": 3.61, "LDA": 3.85, "HSE06": 5.04}, {"member": "In", "r²SCAN+rVV10": 3.48, "r²SCAN": 3.49, "PBEsol": 2.89, "LDA": 3.09, "HSE06": 4.28}], "agreement": {"margin": 0.03, "all methods": {"on_each_member's_sign": {"agree": 7, "disagree": 0}, "on_each_pair's_order": {"agree": 21, "disagree": 0}}, "r²SCAN against r²SCAN+rVV10": {"on_each_member's_sign": {"agree": 7, "disagree": 0}, "on_each_pair's_order": {"agree": 21, "disagree": 0}, "mean_difference": -0.0543, "mean_absolute_difference_as_percent_of_the_mean_size": 2.2, "mean_absolute_difference_in_changes_between_members_as_percent_of_their_mean_size": 16.6}, "PBEsol against r²SCAN+rVV10": {"on_each_member's_sign": {"agree": 7, "disagree": 0}, "on_each_pair's_order": {"agree": 21, "disagree": 0}, "mean_difference": -0.62, "mean_absolute_difference_as_percent_of_the_mean_size": 15.5, "mean_absolute_difference_in_changes_between_members_as_percent_of_their_mean_size": 10.1}, "LDA against r²SCAN+rVV10": {"on_each_member's_sign": {"agree": 7, "disagree": 0}, "on_each_pair's_order": {"agree": 21, "disagree": 0}, "mean_difference": -0.469, "mean_absolute_difference_as_percent_of_the_mean_size": 11.7, "mean_absolute_difference_in_changes_between_members_as_percent_of_their_mean_size": 8.5}, "HSE06 against r²SCAN+rVV10": {"on_each_member's_sign": {"agree": 7, "disagree": 0}, "on_each_pair's_order": {"agree": 21, "disagree": 0}, "mean_difference": 0.796, "mean_absolute_difference_as_percent_of_the_mean_size": 19.9, "mean_absolute_difference_in_changes_between_members_as_percent_of_their_mean_size": 8.0}}}, {"quantity": "the barrier to uniform reversal by the layered hexagonal structure, in meV per formula unit", "methods_and_checks": ["DFT, from structures that the learned potential PET-MAD proposed. Each semilocal functional has its own relaxations, and any other method is a single point on those of r²SCAN+rVV10. A film is a bulk cell, strained from its own composition's stress-free wurtzite phase. A barrier is its top over the starting state, so it leaves out the larger climb from any lower structure on the way. Barriers have no measured values. The nearest checks against measurements follow, for r²SCAN+rVV10. The steepest slope of a uniform reversal's energy against its polarisation, in stress-free cells, against alloy films' coercive fields: 4.0 times as large on 9 values (mark 50%). This missed our marks. In clamped AlScN it's 6 times. Films switch by nuclei and moving walls. That slope's relative changes, against those of coercive fields: the changes are 39% off; 12 of 14 go the right way. This met our marks."], "members": [{"member": "Sc", "r²SCAN+rVV10": 493.4, "r²SCAN": 497.4, "PBEsol": 448.2, "LDA": 455.5, "HSE06": 487.8}, {"member": "B", "r²SCAN+rVV10": 441.9, "r²SCAN": 431.1, "PBEsol": 433.9, "LDA": 454.7, "HSE06": 435.6}, {"member": "Y", "r²SCAN+rVV10": 535.0, "r²SCAN": 532.2, "PBEsol": 494.2, "LDA": 509.9, "HSE06": 524.9}, {"member": "Gd", "r²SCAN+rVV10": 552.9, "r²SCAN": 538.0, "PBEsol": 518.0, "LDA": 536.7, "HSE06": 545.0}, {"member": "La", "r²SCAN+rVV10": 481.3, "r²SCAN": 469.5, "PBEsol": 460.5, "LDA": 476.1, "HSE06": 475.2}, {"member": "Lu", "r²SCAN+rVV10": 536.3, "r²SCAN": 537.0, "PBEsol": 493.8, "LDA": 507.0, "HSE06": 537.9}, {"member": "In", "r²SCAN+rVV10": 663.6, "r²SCAN": 656.2, "PBEsol": 628.6, "LDA": 652.5, "HSE06": 654.6}], "agreement": {"margin": 2.0, "all methods": {"on_each_member's_sign": {"agree": 7, "disagree": 0}, "on_each_pair's_order": {"agree": 17, "disagree": 2, "too_close_to_tell": 2}}, "r²SCAN against r²SCAN+rVV10": {"on_each_member's_sign": {"agree": 7, "disagree": 0}, "on_each_pair's_order": {"agree": 19, "disagree": 0, "too_close_to_tell": 2}, "mean_difference": -6.14, "mean_absolute_difference_as_percent_of_the_mean_size": 1.4, "mean_absolute_difference_in_changes_between_members_as_percent_of_their_mean_size": 10.5}, "PBEsol against r²SCAN+rVV10": {"on_each_member's_sign": {"agree": 7, "disagree": 0}, "on_each_pair's_order": {"agree": 19, "disagree": 1, "too_close_to_tell": 1}, "mean_difference": -32.5, "mean_absolute_difference_as_percent_of_the_mean_size": 6.1, "mean_absolute_difference_in_changes_between_members_as_percent_of_their_mean_size": 18.9}, "LDA against r²SCAN+rVV10": {"on_each_member's_sign": {"agree": 7, "disagree": 0}, "on_each_pair's_order": {"agree": 18, "disagree": 1, "too_close_to_tell": 2}, "mean_difference": -16.0, "mean_absolute_difference_as_percent_of_the_mean_size": 3.7, "mean_absolute_difference_in_changes_between_members_as_percent_of_their_mean_size": 25.2}, "HSE06 against r²SCAN+rVV10": {"on_each_member's_sign": {"agree": 7, "disagree": 0}, "on_each_pair's_order": {"agree": 20, "disagree": 0, "too_close_to_tell": 1}, "mean_difference": -6.2, "mean_absolute_difference_as_percent_of_the_mean_size": 1.3, "mean_absolute_difference_in_changes_between_members_as_percent_of_their_mean_size": 5.1}}}, {"quantity": "the barrier on the lowest free path found, in meV per formula unit", "methods_and_checks": ["DFT, from structures that the learned potential PET-MAD proposed. Each semilocal functional has its own relaxations, and any other method is a single point on those of r²SCAN+rVV10. A film is a bulk cell, strained from its own composition's stress-free wurtzite phase. A barrier is its top over the starting state, so it leaves out the larger climb from any lower structure on the way. On a free path the rows of atoms needn't reverse in step, so its barrier depends on the cell's size. The main method is r²SCAN+rVV10. The other methods have only the saddle that is highest in the main one. Barriers have no measured values. The nearest checks against measurements follow, for r²SCAN+rVV10. The steepest slope of a uniform reversal's energy against its polarisation, in stress-free cells, against alloy films' coercive fields: 4.0 times as large on 9 values (mark 50%). This missed our marks. In clamped AlScN it's 6 times. Films switch by nuclei and moving walls. That slope's relative changes, against those of coercive fields: the changes are 39% off; 12 of 14 go the right way. This met our marks."], "members": [{"member": "Sc", "r²SCAN+rVV10": 87.0, "r²SCAN": 81.8, "PBEsol": 85.4, "LDA": 89.9, "HSE06": 81.4}, {"member": "B", "r²SCAN+rVV10": 86.5, "r²SCAN": 82.7, "PBEsol": 84.6, "LDA": 88.7, "HSE06": 82.4}, {"member": "Y", "r²SCAN+rVV10": 64.7, "r²SCAN": 60.5, "PBEsol": 64.2, "LDA": 67.5, "HSE06": 60.4}, {"member": "Gd", "r²SCAN+rVV10": 73.0, "r²SCAN": 68.9, "PBEsol": 71.5, "LDA": 74.6, "HSE06": 67.9}, {"member": "La", "r²SCAN+rVV10": 42.1, "r²SCAN": 38.2, "PBEsol": 44.7, "LDA": 46.7, "HSE06": 39.5}, {"member": "Lu", "r²SCAN+rVV10": 78.7, "r²SCAN": 72.2, "PBEsol": 80.1, "LDA": 85.1, "HSE06": 67.7}, {"member": "In", "r²SCAN+rVV10": 107.5, "r²SCAN": 102.6, "PBEsol": 104.4, "LDA": 109.5, "HSE06": 102.9}], "agreement": {"margin": 2.0, "all methods": {"on_each_member's_sign": {"agree": 7, "disagree": 0}, "on_each_pair's_order": {"agree": 19, "disagree": 0, "too_close_to_tell": 2}}, "r²SCAN against r²SCAN+rVV10": {"on_each_member's_sign": {"agree": 7, "disagree": 0}, "on_each_pair's_order": {"agree": 20, "disagree": 0, "too_close_to_tell": 1}, "mean_difference": -4.66, "mean_absolute_difference_as_percent_of_the_mean_size": 6.0, "mean_absolute_difference_in_changes_between_members_as_percent_of_their_mean_size": 4.5}, "PBEsol against r²SCAN+rVV10": {"on_each_member's_sign": {"agree": 7, "disagree": 0}, "on_each_pair's_order": {"agree": 20, "disagree": 0, "too_close_to_tell": 1}, "mean_difference": -0.657, "mean_absolute_difference_as_percent_of_the_mean_size": 2.3, "mean_absolute_difference_in_changes_between_members_as_percent_of_their_mean_size": 9.8}, "LDA against r²SCAN+rVV10": {"on_each_member's_sign": {"agree": 7, "disagree": 0}, "on_each_pair's_order": {"agree": 20, "disagree": 0, "too_close_to_tell": 1}, "mean_difference": 3.21, "mean_absolute_difference_as_percent_of_the_mean_size": 4.2, "mean_absolute_difference_in_changes_between_members_as_percent_of_their_mean_size": 8.0}, "HSE06 against r²SCAN+rVV10": {"on_each_member's_sign": {"agree": 7, "disagree": 0}, "on_each_pair's_order": {"agree": 19, "disagree": 0, "too_close_to_tell": 2}, "mean_difference": -5.33, "mean_absolute_difference_as_percent_of_the_mean_size": 6.9, "mean_absolute_difference_in_changes_between_members_as_percent_of_their_mean_size": 11.4}}}, {"quantity": "the polarisation that reverses by the layered hexagonal structure, in μC/cm²", "methods_and_checks": ["DFT, from structures that the learned potential PET-MAD proposed. Each semilocal functional has its own relaxations, and any other method is a single point on those of r²SCAN+rVV10. A film is a bulk cell, strained from its own composition's stress-free wurtzite phase. The nearest checks against measurements follow, for r²SCAN+rVV10. The polarisation, against the remanent one of AlScN, AlBN, AlYN, AlGdN, GaScN and ZnMgO films: 7% off on 15 values (mark 10%); the changes are 37% off; 6 of 6 go the right way. This met our marks."], "members": [{"member": "Sc", "r²SCAN+rVV10": 134.5, "r²SCAN": 134.2, "PBEsol": 133.7, "LDA": 135.7}, {"member": "B", "r²SCAN+rVV10": 152.3, "r²SCAN": 151.0, "PBEsol": 152.0, "LDA": 154.6}, {"member": "Y", "r²SCAN+rVV10": 131.0, "r²SCAN": 130.7, "PBEsol": 130.2, "LDA": 132.3}, {"member": "Gd", "r²SCAN+rVV10": 131.5, "r²SCAN": 131.0, "PBEsol": 130.7, "LDA": 132.9}, {"member": "La", "r²SCAN+rVV10": 131.3, "r²SCAN": 130.7, "PBEsol": 130.6, "LDA": 132.9}, {"member": "Lu", "r²SCAN+rVV10": 132.6, "r²SCAN": 132.2, "PBEsol": 131.9, "LDA": 134.0}, {"member": "In", "r²SCAN+rVV10": 139.9, "r²SCAN": 139.4, "PBEsol": 139.5, "LDA": 142.0}], "agreement": {"margin": 0.3, "all methods": {"on_each_member's_sign": {"agree": 7, "disagree": 0}, "on_each_pair's_order": {"agree": 18, "disagree": 0, "too_close_to_tell": 3}}, "r²SCAN against r²SCAN+rVV10": {"on_each_member's_sign": {"agree": 7, "disagree": 0}, "on_each_pair's_order": {"agree": 18, "disagree": 0, "too_close_to_tell": 3}, "mean_difference": -0.557, "mean_absolute_difference_as_percent_of_the_mean_size": 0.4, "mean_absolute_difference_in_changes_between_members_as_percent_of_their_mean_size": 4.4}, "PBEsol against r²SCAN+rVV10": {"on_each_member's_sign": {"agree": 7, "disagree": 0}, "on_each_pair's_order": {"agree": 19, "disagree": 0, "too_close_to_tell": 2}, "mean_difference": -0.643, "mean_absolute_difference_as_percent_of_the_mean_size": 0.5, "mean_absolute_difference_in_changes_between_members_as_percent_of_their_mean_size": 2.9}, "LDA against r²SCAN+rVV10": {"on_each_member's_sign": {"agree": 7, "disagree": 0}, "on_each_pair's_order": {"agree": 19, "disagree": 0, "too_close_to_tell": 2}, "mean_difference": 1.61, "mean_absolute_difference_as_percent_of_the_mean_size": 1.2, "mean_absolute_difference_in_changes_between_members_as_percent_of_their_mean_size": 6.1}}}]}